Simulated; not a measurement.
{"title": "A matched pair for the selective deposition of HfO₂: HfCl₄, with no inhibitor, on Cu(111) and on nitrided HfO₂", "precursor": "HfCl₄ [hafnium tetrachloride]", "series": ["Selective deposition: each precursor, with no inhibitor, on two surfaces. The first is bare Cu(111), and the second is aminated monoclinic HfO₂(001), with 3.8 bridging NH₂ and 3.8 bridging OH per nm²", "Selective deposition: HfCl₄ [hafnium tetrachloride], with no inhibitor, on two surfaces. The first is bare Cu(111), and the second is each member in turn"], "method": "Plane-wave PAW DFT, on periodic slabs. Learned potentials quenched any glass and proposed the poses and paths, and r²SCAN+rVV10 refined the lowest, so it gives the structures, bond lengths and charges. The other functionals' energies are single points on those structures, with hybrids only where the slab has a gap. A lower pose or path may exist, and only a few sorts of first reaction were searched.", "known_errors": "Such calculations failed our test of whether they predict a measured selectivity. A kinetic rule, which we fixed beforehand, turned their energies into a call of growth on one surface, on the other, or with no selectivity. It was right for 22 of 50 published cases (44%), where always saying “no selectivity” is right for 25. Of the 25 selective cases it got 6 and had 3 backwards, and it called 9 of the other 25 selective. Where all the functionals agreed it was right for 19 of 38. On 24 further cases it got 11, as does that same guess. This tests the slabs, the energies and that rule together, and says nothing of any one energy's accuracy. The simpler comparisons of rates that are given here weren't tested themselves, and neither they nor the methods' agreement should be read as a forecast of whether or where a film grows. Each surface is one small, ideal patch, which is taken to stay as it is. A rate is that of the most reactive site that was found, however scarce, so a face with few such sites can seem as reactive as one with many. Steps, grain boundaries, dirt, later reactions, the precursor's decomposition in the gas and the growth of nuclei are left out, so a ratio of first steps' rates isn't a film's selectivity. This method's transition states missed our check against measurements: r²SCAN+rVV10 put 18 of 19, mostly of small molecules on silicon and metals, lower against the gas than experiments do, and was off by 0.38 eV on average (76% of their mean size, or 3.7 decades in a rate at 250 °C), and rev-vdW-DF2 by 0.30 eV (59%). A second check judged r²SCAN+rVV10's mean errors by pass marks that we fixed beforehand. Its measurements are mostly of small molecules, and its desorptions mostly of weakly bound ones, near 200 K. The 55 free-energy barriers to desorption from metals were 22% off, mostly too high, which passes, but is no better than guessing one value for all (rev-vdW-DF2 was 30% off, mostly too low, and misses). Without Au and Ag r²SCAN+rVV10's error is 32%, which would miss. The 31 on bare oxides and graphite were 18% off, which passes (rev-vdW-DF2 was 29% off, and misses). The 20 prefactors of desorption were 1.5 decades off, mostly too high, which only just passes, but is no better than guessing one value for all. The 16 free-energy barriers to a first reaction on metals were 26% off, mostly too low, which misses (rev-vdW-DF2 was 26% off, mostly too low, and misses). The 14 free-energy barriers to a layer's decomposition on metals were 51% off, mostly too high, which misses, and is no better than guessing one value for all (rev-vdW-DF2 was 50% off, and misses). The worst was four times too high, in a perfect layer that left its fragments no free site, and 3 more layers gave no value. The 10 chances that a precursor reacts at a collision were 4.2 decades off, too high in 8, which misses, and is no better than guessing one value for all (rev-vdW-DF2 was 4.0 decades off, too high in 8, and misses). About half of those references are our estimates from the dose that saturates a face, whereas the calculation is for its best site. The 12 chances that H₂ or CH₄ reacts at a collision with a metal were 1.6 decades off, too high in 12, which passes (rev-vdW-DF2 was 1.0 decades off, too high in 10, and passes). The 43 full layers' densities were 27% off, which misses. On metals the outcome was right for 42 of 43 molecules that react on heating, and 18 of 27 that leave whole, which misses. Another 5 of its slowest cases hadn't ended. No rate was checked for a precursor of Mo, Ru or Hf, on a native oxide, or for any precursor on a layer. The nitrided HfO₂ slab isn't in its lowest form. The values here count from the slab as it was prepared, unless they say otherwise. We didn't test whether a state has taken a lower form.", "definitions": "Energies are electronic ones, in eV, with no zero-point term. A binding energy, a top and a reaction energy count from the surface and the molecule apart, and are negative where they lie lower. A reaction's top is its highest saddle, or what stands in for one, and its products may lie higher still. Its barrier is that top above the whole molecule's bound state, as it's given. No barrier was searched between that state and the gas or a path's start, so the desorption barrier is taken as the binding's size. A reaction's values are those of the site where its path was followed, and its product may lie lower at another. A table of the fastest reaction's rates takes each method's own fastest at each temperature. A star marks what is bound to the surface, and ·H a molecule or ligand that has taken up a hydrogen.", "rates": {"about": "Rates are by transition-state theory, from each named method's energies on r²SCAN+rVV10's structures, with a value for each temperature. The spread is the range of the methods' logarithms. rev-vdW-DF2 and optB88-vdW are close kin, so their agreement shows little. Gases are ideal, with their translation, rigid rotation, symmetry number and spin. Calculated vibrations are r²SCAN+rVV10's harmonic ones, of the whole molecule and of the surface's light atoms that it engages. A small imaginary one counts as real, and any under 50 cm⁻¹ is raised to that. Estimated vibrations come from a rule of ours, which turns a gas's rigid motions into soft vibrations and is fitted to calculated ones, so their prefactors are only typical ones. On 919 calculated states, most of them outside that fit, it misses the free energy's thermal part by 12% on average (about 13-fold in a rate at 280 °C), and by far more with bulky ligands, so it's shifted to match a like calculated state where there is one. Every site is taken to cover 0.2 nm², to match the calculated one, to ignore its neighbours and to trap each molecule that strikes it while it's empty. Desorption follows from that by detailed balance. “At once” marks a constant over kT/h, about 10¹³ s⁻¹, where this theory fails and no spread is given. A reaction's rate is how fast an unreacted site is converted for good, if that were its only reaction. A product can fall back until its by-product leaves, or until a further step uses it up, which is assumed to take a second. Only the time that a site spends unreacted is counted, so a rate can exceed that step's. The rate includes the wait for a molecule, so it can't exceed the collisions, and methods that all reach that limit may still differ on the barrier. Tunnelling, other conformers and a weakly bound molecule's free gliding are left out, so the spread isn't the whole error. These are single steps on an ideal face, and not rates of growth.", "celsius": [150, 250, 350], "pressures_Pa": {"precursor": 10}}, "surfaces": {"Cu(111)": {"is": "bare Cu(111)", "work_function_eV": {"r²SCAN+rVV10": 4.93}}, "nitrided HfO₂": {"is": "aminated monoclinic HfO₂(001), with 3.8 bridging NH₂ and 3.8 bridging OH per nm²", "slab's_band_edges_from_the_vacuum_eV": {"r²SCAN+rVV10": {"highest_filled": -6.02, "lowest_empty": -1.75}, "HSE06-D3(BJ)": {"highest_filled": -6.7, "lowest_empty": -1.33}}}}, "precursor_on_the_clean_surfaces": {"Cu(111)": {"cell": "0.88 nm², 64 atoms before the gas, 4×4 k-points and 510 eV", "whole_molecule": {"held_by": "4 bonds between its Hf and the face's Cu and 3 bonds between its Cl and the face's Cu", "shortest_distances_Å": {"its Hf to the face's Cu": 2.51, "its Cl to the face's Cu": 2.43}, "its_most_stretched_bond": "Hf–Cl, by 8%", "bader_charge_of_the_bound_molecule_e": -0.3, "binding_energy_eV": {"r²SCAN+rVV10": -1.24, "rev-vdW-DF2": -0.72, "optB88-vdW": -0.78, "spread": "0.52 eV (42%)"}, "vibrations": "calculated", "desorption": {"log10_prefactor_per_second_at_250_C": 16.5, "log10_rate_constant_per_second": {"r²SCAN+rVV10": [3.0, 5.6, 7.4], "rev-vdW-DF2": [9.2, 10.6, 11.6], "optB88-vdW": [8.5, 10.1, 11.1], "spread": [6.2, 5.0, 4.2]}}}, "fastest_reaction_by_r²SCAN+rVV10_at_250_C": {"equation": "HfCl₄ → HfCl₃* + Cl*", "doubts": ["Some of these results are doubtful; see the notes after them."], "sort": "scission of its Hf–Cl bond", "lengths_at_its_top_Å": {"Hf–Cl, parting": 2.95}, "bader_charge_of_the_gas's_atoms_at_its_end_e": -0.21, "barrier_eV": {"r²SCAN+rVV10": 0.13, "rev-vdW-DF2": 0.08, "optB88-vdW": 0.08, "spread": "0.05 eV (38%)"}, "top_eV": {"r²SCAN+rVV10": -1.11, "rev-vdW-DF2": -0.64, "optB88-vdW": -0.7, "spread": "0.47 eV (42%)"}, "vibrations": "calculated", "log10_prefactor_per_second_at_250_C": 12.8, "notes_on_the_results": {"doubts": ["By r²SCAN+rVV10 at 250 °C its product mostly falls back, so its rate rests on the assumed further step, and would be higher if that is quicker, as when its parts move apart on the metal or one of them desorbs."]}}, "log10_rate_of_the_fastest_reaction_per_site_per_second": {"r²SCAN+rVV10": [0.0, -1.4, -3.1], "rev-vdW-DF2": [-4.6, -6.1, -7.0], "optB88-vdW": [-3.9, -5.5, -6.5], "spread": [4.6, 4.7, 3.9]}}, "nitrided HfO₂": {"cell": "1.06 nm², 128 atoms before the gas, 1×1 k-points and 540 eV", "whole_molecule": {"held_by": "1 bond between its Hf and the face's O, 1 bond between its Hf and the face's N, 2 bonds between its Cl and the face's Hf and 4 hydrogen bonds between its Cl and the face's H", "shortest_distances_Å": {"its Hf to the face's O": 2.05, "its Hf to the face's N": 2.58, "its Cl to the face's Hf": 2.89}, "its_most_stretched_bond": "Hf–Cl, by 8%", "bader_charge_of_the_bound_molecule_e": -0.13, "binding_energy_eV": {"r²SCAN+rVV10": -2.4, "rev-vdW-DF2": -1.95, "optB88-vdW": -2.16, "HSE06-D3(BJ)": -2.65, "ωB97M-V": -2.6, "spread": "0.70 eV (29%)"}, "vibrations": "calculated", "desorption": {"log10_prefactor_per_second_at_250_C": 17.4, "log10_rate_constant_per_second": {"r²SCAN+rVV10": [-9.8, -4.6, -1.1], "rev-vdW-DF2": [-4.5, -0.3, 2.5], "optB88-vdW": [-7.0, -2.3, 0.8], "HSE06-D3(BJ)": [-12.9, -7.1, -3.2], "ωB97M-V": [-12.3, -6.6, -2.8], "spread": [8.4, 6.8, 5.7]}}}, "fastest_reaction_by_r²SCAN+rVV10_at_250_C": {"equation": "O–H* + HfCl₄ → O–HfCl₃* + HCl", "sort": "exchange of its Cl with the face's O–H", "lengths_at_its_top_Å": {"O–H, parting": 1.52, "H–Cl, forming": 1.38, "Hf–O, forming": 2.19}, "barrier_eV": {"r²SCAN+rVV10": 1.17, "rev-vdW-DF2": 1.11, "optB88-vdW": 1.11, "HSE06-D3(BJ)": 1.18, "ωB97M-V": 1.22, "spread": "0.11 eV (9%)"}, "top_eV": {"r²SCAN+rVV10": -1.23, "rev-vdW-DF2": -0.84, "optB88-vdW": -1.04, "HSE06-D3(BJ)": -1.47, "ωB97M-V": -1.38, "spread": "0.63 eV (51%)"}, "reaction_energy_with_the_by_product_in_the_gas_eV": {"r²SCAN+rVV10": -1.65, "rev-vdW-DF2": -1.33, "optB88-vdW": -1.52, "HSE06-D3(BJ)": -1.92, "ωB97M-V": -1.91, "spread": "0.59 eV (36%)"}, "desorption_barrier_of_the_by_product_eV": {"r²SCAN+rVV10": 0.62, "rev-vdW-DF2": 0.5, "optB88-vdW": 0.56, "HSE06-D3(BJ)": 0.6, "ωB97M-V": 0.5, "spread": "0.12 eV (19%)"}, "vibrations": "calculated", "log10_prefactor_per_second_at_250_C": 12.7}, "log10_rate_of_the_fastest_reaction_per_site_per_second": {"r²SCAN+rVV10": [0.2, 2.6, 3.8], "rev-vdW-DF2": [0.9, 3.1, 4.0], "optB88-vdW": [0.8, 3.0, 4.0], "HSE06-D3(BJ)": [0.0, 2.4, 3.8], "ωB97M-V": [-0.5, 2.0, 3.6], "spread": [1.4, 1.1, 0.4]}, "other_reactions": [{"equation": "N–H* + HfCl₄ → N–HfCl₃* + HCl", "r²SCAN+rVV10": {"top_eV": -0.95, "reaction_energy_with_the_by_product_in_the_gas_eV": -0.97}}, {"equation": "HfCl₄ → HfCl₃* + Cl*", "r²SCAN+rVV10": {"top_eV": -0.65}, "notes_on_the_results": {"doubts": ["At 250 °C its product mostly falls back.", "A path with a saddle 0.73 eV lower was passed over, for its poorer product or its other stages."]}}]}}, "comparison": {"about": "These are calculated steps on ideal slabs, and no forecast of whether or where a film grows, even where the methods agree. A rule that we built on such steps called 22 of 50 published cases of selective deposition rightly (44%), where always saying “no selectivity” gets 25. What follows comes from the same states as the rates above. The precursor's uptake is how often an empty site gains it for at least a second. Where the bound molecule stays that long, every collision is assumed to count, less any that a calculated saddle before that state turns back. Otherwise it's the collisions times the chance of its likeliest reaction that leaves its central atom there. It has a range where a product can fall back or carry that atom off, or where the whole molecule, if it ignored its neighbours, would fill most sites but leaves within a second, as the further step that uses that state up takes a second or no time. Where r²SCAN+rVV10 has a by-product leave within that second, its calculated exit is the further step, and gives no range.", "log10_of_the_precursor's_uptake_on_Cu(111)_over_that_on_nitrided HfO₂": {"r²SCAN+rVV10": ["-3.0 to 0.0", "-5.5 to 0.0", "-7.2 to 0.0"], "rev-vdW-DF2": ["-8.8 to 0.0", "-10.2 to 0.0", "-11.1 to -0.1"], "optB88-vdW": ["-8.1 to 0.0", "-9.6 to 0.0", "-10.6 to 0.0"], "spread": [5.8, 4.7, 3.9]}, "at_250_C": "By r²SCAN+rVV10, on Cu(111) the precursor is taken up by reacting (HfCl₄ → HfCl₃* + Cl*), at about 10^-1 s⁻¹, or at about 10^4 s⁻¹ if that product, which can fall back, is used up at once. On nitrided HfO₂ the precursor binds by 2.4 eV and stays, and is assumed to be taken up at every collision, which is an upper limit, as any barrier on its way in is left out. Its calculated uptake is left undecided between the two by all 3 methods."}, "run_times": {"about": "Measured hours of all the calculations that this pair draws on, most of which other records share. A card is a GPU.", "programs": ["dft", "dft", "PET-MAD-S 1.6.0", "simple-dftd3 1.7"], "r²SCAN+rVV10": {"core_hours": 174.28}, "rev-vdW-DF2": {"core_hours": 17.32}, "optB88-vdW": {"core_hours": 17.32}, "HSE06-D3(BJ)": {"core_hours": 79.74}, "ωB97M-V": {"core_hours": 147.6}, "searches, and other runs": {"core_hours": 101.16, "card_hours": 0.07}}}